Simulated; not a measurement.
{"fragment": "F", "formula": "F", "covered_by": "C*, 12 in the cell, or 10.7 a nm²", "face": "Mo(110)", "about": "Part of a network of reactions for the thermal atomic layer deposition of Mo on itself. The slab was cut from the crystal at rev-vdW-DF2's lattice (a = 3.149 Å), and is 6.7 Å thick, with its lowest 50% of atoms held. In rev-vdW-DF2's tests of this slab with Cl, CO and an adatom, a finer k-mesh than the energies' moved an energy of adsorption by up to 0.03 eV (1.5%), a wider cell (where the site was the same) by 0.02 eV (0.8%), and more held layers by 0.02 eV (0.9%), where the percentages are of those energies' mean size. ", "method": "Plane-wave PAW DFT in our DFT code. rev-vdW-DF2 made the structures and vibrations, from starts that learned potentials proposed, and r²SCAN+rVV10, optB88-vdW and RPBE are single points on those structures. optB88-vdW is close kin to rev-vdW-DF2, so their agreement shows little. RPBE has no dispersion, so it binds large fragments too weakly, to the slab and to each other. A star marks what is adsorbed. Energies are electronic, with no zero-point energy unless they say so. PET-MAD ran with D3 dispersion. The slab is Mo64, with its lowest 32 atoms held, in a cell of 1.12 nm² by 22.5 Å, with a dipole correction. Its k-mesh is 2×2 shifted for structures and 3×3 for energies, which are extrapolated from a Gaussian smearing of 0.2 eV. Each energy had a search for lower electronic states. rev-vdW-DF2's also tested for a magnet, and the other methods have spin only where it found one. In a bond or a structure the slab's atoms are marked (s) and the layer's (l), and z is from the slab's highest atom under the layer alone. Atoms count as bonded within 1.22 times the sum of their covalent radii plus 0.1 Å, and hollows of different stacking aren't told apart. Wavenumbers are with the slab held still, so by the reduced mass the stretch of a bond to one of its atoms is too low, by up to about half where that atom is much the lighter. The layer is held still too, so the stretch of a heavy atom's bond to one of its light atoms can be several times too low. The layer's copies are spectators, and whatever the equation names is added to them. Every structure has that same count, which stay whole on the slab but are arranged anew, and its energy is taken against the layer alone, as its own search arranged it, which needn't be the lowest way. What is added can squeeze the spectators into the rest of a small cell, which can cost more than on a wide face at this coverage. Only a metal atom that is added, bare or in a complex, may bond to spectators, and not if one of its ligands is their like. Any other bond to one counts as another species, and so as another step. Whether such a layer would form, or last at a process's temperature, isn't tested here.", "the_layer_alone_in_rev-vdW-DF2": {"copies_by_their_bonds": {"C to 3 Mo": 4, "C to 5 Mo": 4, "C to 4 Mo": 2, "C to 6 Mo": 2}, "copies_under_a_slab_atom": 4, "it_rebuilds_the_face": "It moves atoms of the slab by up to about 1.6 Å."}, "known_errors": ["Against 9 binding energies of H, O and small molecules on Ru, Rh and Ir, derived from measurements, the mean absolute error was 0.33 eV (29% of the mean size) in rev-vdW-DF2, 0.49 (43%) in r²SCAN+rVV10, 0.33 (29%) in optB88-vdW and 0.29 (25%) in RPBE. In rev-vdW-DF2, all of them were too strong. RPBE's error is mostly that of NH₃ and two alkanes, which it binds too weakly or not at all. In rev-vdW-DF2, 7 differences between them of over 0.2 eV (0.61 on average) were 25% off, and 100% had the right sign. So rev-vdW-DF2 missed our pass mark (0.2 eV and 25%, with differences under 50% off and 85% right in sign). Trends between faces are barely tested. No measured case had a halogen, a precursor or a large ligand, or was on Mo or a compound.", "That check is of clean faces. Among spectators only two values were checked, water's binding among O on Ru and CO's barrier to burning among O on Rh (with 0.44 of a layer, against the measured 0.5), and the mean absolute error was 0.18 eV (20% of the mean size) in rev-vdW-DF2, 0.33 (37%) in r²SCAN+rVV10, 0.18 (21%) in optB88-vdW and 0.27 (30%) in RPBE. These are too few for a pass.", "A lower arrangement may exist. A fragment that is no step's reactant has seldom had such a start.", "Of 161 random states and tops on covered faces, a search twice as long from another seed found one lower by over 0.1 eV for 29 (18%), by 1.12 eV at most, and only a higher one for 25. It found one for 1 of the 2 that had none.", "In 14 random cases with no spin in the narrower cells, VASP's r²SCAN+rVV10 gave the saddles' heights over their two ends within 0.008 eV of this program's on average (1.0% of their mean size), and 0.04 eV at worst."], "search": "The learned potential PET-MAD relaxed 56 starts, and then 80 changes to the lowest. Some were set aside, as two spectators came within bonding distance (7 starts); one of the slab's atoms left its site (3 starts). Another learned potential relaxed the lowest again. DFT relaxed 4 of the proposed structures.", "reaction": "F(g) → F*", "its_energy_eV": {"covered": {"rev-vdW-DF2": -5.68, "r²SCAN+rVV10": -5.61, "optB88-vdW": -5.66, "RPBE": -5.28, "range": "0.40 eV, 7% of their mean size (0.07 eV without RPBE)", "signs": "agree"}, "clean": {"rev-vdW-DF2": -5.18, "r²SCAN+rVV10": -5.14, "optB88-vdW": -5.18, "RPBE": -4.61}}, "rise_from_the_clean_face_eV": {"rev-vdW-DF2": -0.49, "r²SCAN+rVV10": -0.47, "optB88-vdW": -0.48, "RPBE": -0.67, "range": "0.20 eV, 38% of their mean size (0.02 eV without RPBE)", "signs": "agree"}, "in_rev-vdW-DF2": {"bonded": "F to 1 Mo", "bonded_on_the_clean_face": "F to 3 Mo", "bonds_to_the_slab_Å": {"F1–Mo(s)": [1.89]}, "bader_charge_e": -0.63, "work_function_eV": {"the_layer_alone": 4.74, "with_it": 5.11}, "wavenumbers_cm-1": "106 116 566", "to_the_nearest_spectators_Å": ["F1–C(l) 3.16", "F1–C(l) 3.45", "F1–C(l) 3.70"], "structure_Å": "F1 0.00 0.00 1.77; Mo(s) 0.47 -0.69 0.08; C(l) 2.03 -1.85 0.22; C(l) -0.58 -2.14 -0.88; C(l) -0.16 0.10 -1.93"}, "notes_on_the_results": {"doubts": ["F*, with the layer, moves an atom of the slab by about 1.79 Å, so it doesn't simply lie on the face as that was cut."]}, "run_times": ["a search for a fragment's layers with the learned potential PET-MAD (82 atoms): 2,179 s on 16 vCPUs (AMD EPYC).", "anneals by molecular dynamics, and relaxations with a learned potential, and not DFT (76 atoms): 111 s on one shared H100.", "relaxations with a learned potential, and not DFT, 2 runs (76 to 77 atoms): 2 s each on one shared H100.", "rev-vdW-DF2 relaxation of a slab in our DFT code, 7 runs (76 to 77 atoms): 40 to 221 s each on 16 vCPUs (AMD EPYC, Intel Xeon).", "rev-vdW-DF2 single point on a slab in our DFT code, with a search for lower electronic states, 5 runs (76 to 77 atoms): 25 to 949 s each on 16 vCPUs (AMD EPYC, Intel Xeon).", "a search for a fragment's poses with the learned potential PET-MAD (65 atoms): 41 s on 16 vCPUs (AMD EPYC).", "a search for a fragment's poses among spectators with the learned potential PET-MAD (77 atoms): 744 s on 16 vCPUs (Intel Xeon).", "r²SCAN+rVV10 single point on a slab in our DFT code, with a search for lower electronic states, 3 runs (76 to 77 atoms): 129 to 419 s each on 16 vCPUs (AMD EPYC, Intel Xeon).", "optB88-vdW single point on a slab in our DFT code, with a search for lower electronic states, 3 runs (76 to 77 atoms): 45 to 160 s each on 16 vCPUs (AMD EPYC, Intel Xeon).", "RPBE single point on a slab in our DFT code, with a search for lower electronic states, 3 runs (76 to 77 atoms): 34 to 45 s each on 16 vCPUs (AMD EPYC, Intel Xeon).", "rev-vdW-DF2 force constants of an adsorbate by finite differences in our DFT code (77 atoms): 126 s on 16 vCPUs (Intel Xeon)."]}